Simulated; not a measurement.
{"formula": "BiInO3", "space_group": "Pna2_1", "property": "point defect", "of": {"defect": "Sn on In's site"}, "method": {"name": "HSE06 supercell at one k-point, with the atoms held where r²SCAN left them after a search in PBEsol, and corrected for its size", "program": "VASP 6.6.1, with our DFT code for the band gap and the permittivities, and pydefect 0.10.1 for the correction", "known_error": "Twenty donors' levels were 0.13 eV from measured ones on average, but the eight deeper than 0.1 eV were 0.3 off and the worst 1.2."}, "notes": ["Charges from +1 to −1 were calculated, in a supercell of 80 atoms whose images lie 11.2 Å apart. There, at one mean-value k-point, away from Γ, VASP relaxed nine defect structures with PBEsol, and then, with r²SCAN, the best at each charge that the defect held. A relaxation stops, often at its first step in the second functional, once it is predicted to gain under 4 meV more in the first or 8 meV in the second, and that gain is counted. One that runs out of steps may have up to 50 meV left. The size correction (after Kumagai and Oba) uses a static permittivity of 18 to 79 by axis.", "Only the nearest neighbours are listed, so longer bonds may be left out.", "In such a compound of Bi, HSE06's gap may be too wide as well as too narrow, and the levels' depths err with it.", "The remaining notes are on the crystal's structure and ground state.", "With spin–orbit coupling a gap in r²SCAN is usually too narrow, so it needn't be nearer the real one than the gap without."], "caution": "Some of these results are doubtful; see the notes after them.", "values": {"host_band_gap_eV": 4.18, "stable_charges": null, "transition_levels": [{"charges": "+1/-1", "above_valence_band_eV": null, "below_conduction_band_eV": null}]}, "structure": {"cell": {"a": 5.965, "b": 5.624, "c": 8.436}, "sites": [["Bi", "4a", 0.062, 0.0049, 0], ["In", "4a", 0.0023, 0.5023, 0.2208], ["O", "4a", 0.0457, 0.611, 0.4619], ["O", "4a", 0.1671, 0.163, 0.2254], ["O", "4a", 0.2045, 0.197, 0.6427]], "relaxed_in": "r²SCAN", "starting_structure": "a calculated one from the Materials Project"}, "ground_state": {"method": "r²SCAN", "program": "our DFT code", "energy_above_hull_meV_per_atom": 29, "magnetic_order": "none"}, "notes_on_the_results": {"notes": ["VASP then ran HSE06 on four of the defect's structures and on the perfect cell, with the atoms held. Those are the states that were stable in r²SCAN or might become so, and the hybrid hasn't tested any other charge. The valence-band top is the perfect cell's highest level, moved by r²SCAN's step from its k-point to the true top, and the gap of 4.2 eV is HSE06's by our DFT code. These values leave out spin–orbit coupling, which narrows the ground state's gap by 0.41 eV.", "The study in r²SCAN has these doubts. At a charge of −1, but for the move of the conduction-band bottom to HSE06's, electrons are bound hardly more deeply than in the perfect crystal, if at all, and may lie on the host. So that charge isn't counted. Whether a charge more negative than +1 is stable isn't known, since that turns on an energy that this method can't give. The hybrid ran only on its structures, so a level beside a charge of −1 isn't settled here either.", "As the Fermi level rises through the gap, the defect's charge seems to go from +1 to −1. (+1/−1) isn't settled, and came out 3.39 eV above the valence-band top and 0.79 eV below the conduction-band bottom. It takes more than one electron at once (negative U), and there the charge 0 lies 0.38 eV higher.", "Counting from the valence-band top, the study from r²SCAN's energies, in the same gap, has (+1/−1) at 3.41 eV. Not all of that study's levels are settled.", "At a charge of +1, it has 6 O at 2.06 to 2.18 Å, where In had 6 O at 2.14 to 2.29 Å. At a charge of −1, it has 6 O at 2.30 to 2.44 Å, where In had 6 O at 2.14 to 2.29 Å.", "The remaining notes are on the crystal's structure and ground state.", "Without spin–orbit coupling, a wide gap in r²SCAN of an oxide of Bi is typically within about 10% of the measured edge of absorption."]}, "run_times": {"this_property": ["Our DFT code, r²SCAN single point (20 atoms, 36 k-points): 16 s on 4 vCPUs (AMD EPYC).", "Our DFT code, HSE06 single point with band energies (20 atoms, 24 k-points, bands at 7 k-points): 2.0 min on 16 vCPUs (AMD EPYC).", "Our DFT code, r²SCAN single point with band energies (20 atoms, 64 k-points, bands at 4 k-points): 19 s on 4 vCPUs (AMD EPYC).", "Our DFT code, r²SCAN DFPT Γ-point phonons, permittivity and Born charges with their ground state (20 atoms, 36 k-points, further k-points of its own for the field's response): 62 s on 16 vCPUs (AMD EPYC).", "pydefect, finite-size charge corrections, 19 runs: 2 to 3 s each on 4 vCPUs (AMD EPYC), summing to 44 s.", "Its runs, timed or not, include those on the perfect crystal, and the semilocal search for the defect's structures."]}}